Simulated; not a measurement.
{"film": "hydrogenated amorphous carbon (a-C:H) with 36% H", "guest": "Ni", "charge": "0", "method": "Plane-wave PAW DFT in our DFT code, at Γ, in fixed periodic cells with one added atom of the guest. Many starts were proposed by a learned potential, and r²SCAN found every structure here, with a cutoff of 330 eV, coarse grids and a held total spin. Energies are single points at those structures, with a free spin and the program's search for lower electronic states, in r²SCAN, r²SCAN+rVV10 and PBEsol at 570 eV, and in HSE06 and DD-PBE0 at 510 eV. (The cutoffs are smooth, and the program's warnings quote their upper ends, 10% higher.) Another method may prefer another site, spin or path than r²SCAN's. DD-PBE0 is PBE0 with 1/ε∞ of exact exchange, here 0.27. A full shell with a wide gap was tested for a magnetic state only in r²SCAN. There is no spin–orbit coupling, and no thermal or zero-point term. A cell's highest filled and lowest empty Kohn–Sham levels are given where they lie at the guest, shifted for its images, which can put them outside the gap.", "cells": "The film is modelled by 5 periodic cells, with no surface, which were chosen from 12 for a low energy and a wide gap. Each was built from chosen groups, with no dangling bond, by Wooten, Winer and Weaire's bond switching on our own rough springs, at a chosen 1.75 g/cm³, so its chemistry is assumed, and a deposited film has more defects. The learned potential PET-MAD-S 1.6 then relaxed each, with or without a brief anneal, and kept whichever of 20 or more local disturbances lowered it, and r²SCAN+rVV10 relaxed it to zero stress. This record uses 2 of them.", "check_against_measurements": "This film and charge haven't been checked. In the method's main check, which it missed, singly charged ions' barriers in SiO₂ and As₂Se₃ were about a quarter too low. Six looser comparisons were from 56% too low to 31% too high, and four disputed or doubtful measurements were missed by factors of 2 to 9.", "known_errors": "Cells' barriers scatter by a median 21% of their mean. A missed chain leaves a barrier too high, and a missed site too low. Searched twice as hard from another seed, 11 barriers under 2.8 eV moved by a mean of 7% (37% at worst). Higher ones are usually too high: 11 moved by a mean of 12% (39% at worst), mostly downwards. The RPA, at r²SCAN's structures, differed from 113 full shells' barriers by a mean of 4%, and VASP's r²SCAN from 14 barriers by 1%. In cells four times as large, 9 barriers at charge +1 moved by a mean of 1.4%, and 3 other saddles weren't found again. Real films have rarer and deeper traps, and other defects, than a few small cells do.", "film_alone": {"atoms_in_a_cell": {"C": 96, "H": 54}, "density_g_per_cm3": 1.75, "r²SCAN_permittivity_at_Γ_as_a_median_of_three_cells": {"static": 3.82, "optical": 3.73}, "gap_at_Γ_eV": {"r²SCAN": 2.42, "r²SCAN+rVV10": 2.41, "PBEsol": 2.22, "HSE06": 3.15, "DD-PBE0": 4.03}}, "definitions": "A cell's barrier is the highest top on the lowest chain of hops found that takes the guest from its lowest site to a site at least 10 Å away, and counts from the lowest site. The search, in r²SCAN, pulled the guest from the low sites in many directions, ran elastic bands between some of them, converged the saddles that mattered, and relaxed to both sides of each. The other methods were run only at the first site and r²SCAN's one or two highest tops, so they can miss their own highest. It's that atom's own barrier, with no field and no other defect. The charge is the whole cell's, and the barrier has no correction for its images. The film's strain energy is that of its atoms as they stand, with the guest taken away, over the untouched film. Its lasting change compares the last site with the first, each emptied and relaxed. Two of the film's atoms count as bonded up to 0.33 Å over their covalent radii's sum, unless both are Si, Ge, B or P and they share two or more N, O or C neighbours. A bond is listed as broken or made only if their distance also changes by over 0.5 Å, and a metal's contacts with metals, Si or Ge aren't listed.", "this_charge's_mean_energy_over_the_stablest_at_mid-gap_eV": {"r²SCAN": 0.0, "HSE06": 0.0}, "mean_barrier_eV": {"r²SCAN": 2.57, "r²SCAN+rVV10": 2.57, "PBEsol": 2.63, "HSE06": 2.54, "DD-PBE0": 2.55}, "methods_spread_percent_of_r²SCAN's": 4, "methods_agree_on_the_cells'_order": false, "rates": {"about": "log₁₀ of the rate a second of such a move, from each method's mean barrier, with an assumed prefactor of 10¹³ a second, no field, and the film and the charge unchanged. An error of 0.2 eV is 1.5 powers of ten at 400 °C.", "100 °C": {"r²SCAN": -21.7, "r²SCAN+rVV10": -21.7, "PBEsol": -22.5, "HSE06": -21.3, "DD-PBE0": -21.4, "r²SCAN's_slowest_and_fastest_cells": [-22.3, -21.2]}, "400 °C": {"r²SCAN": -6.2, "r²SCAN+rVV10": -6.2, "PBEsol": -6.7, "HSE06": -6.0, "DD-PBE0": -6.1, "r²SCAN's_slowest_and_fastest_cells": [-6.5, -6.0]}}, "by_cell": {"cell 1": {"search": "9 paths that a learned potential proposed, 157 pulls and 11 bands met 73 sites and 36 converged saddles, in 8,531 force calls, of which the last 4,131 gained little or nothing.", "barrier_eV": {"r²SCAN": 2.61, "r²SCAN+rVV10": 2.6, "PBEsol": 2.41, "HSE06": 2.61, "DD-PBE0": 2.61}, "r²SCAN": {"lowest_site": {"film's_bonds_changed": "none", "neighbours_Å": "C 1.89, C 1.97, C 1.98, C 2.03", "guest's_Bader_charge_e": 0.42, "cell's_moment_μB": 0, "highest_filled_level": {"over_the_film's_valence_edge_eV": 0.5, "share_on_the_guest": 0.79}, "lowest_empty_level": {"over_the_film's_valence_edge_eV": 2.24, "share_on_the_guest": 0.28}, "film's_strain_energy_eV": 0.7, "atoms_within_3.6_Å_of_the_guest_xyz": "C 0.23 -1.73 0.73; C 0.41 0.46 -1.87; C 1.05 -0.73 -1.50; C -0.58 -1.04 1.65; H 1.28 -1.87 1.03; H -1.66 -1.20 1.56; H 0.99 1.38 -1.95; H 0.87 2.45 0.45; C 0.21 -1.96 -1.83; C -0.18 -2.67 -0.42; C -0.73 0.23 -2.88; C 2.53 -0.91 -1.31; H -1.71 2.47 0.22; H 2.72 -1.39 -0.35; H 1.01 -0.45 2.88; C -0.06 -0.67 3.03; C -0.96 -1.34 -2.75; C -2.75 -0.20 -1.68; H 3.02 0.06 -1.25; C -2.23 -1.43 -1.93; H -2.25 0.51 2.41; C -2.08 0.78 -2.50; H 0.36 2.82 2.09; C -1.61 -3.12 -0.40; C 0.72 3.28 1.17"}, "highest_top": {"distance_from_the_lowest_site_Å": 8.7, "film's_bonds_changed_since_then": "none", "neighbours_Å": "H 1.49, H 1.69, H 1.82, C 1.93, C 2.09", "guest's_Bader_charge_e": 0.4, "cell's_moment_μB": 0, "highest_filled_level": {"over_the_film's_valence_edge_eV": 0.85, "share_on_the_guest": 0.69}, "film's_strain_energy_eV": 1.46, "atoms_within_3.6_Å_of_the_guest_xyz": "H 1.45 -0.35 -0.10; H -0.79 -1.09 -1.03; H -0.34 0.44 -1.73; C 0.58 1.82 0.29; C 1.73 1.07 -0.29; C -0.72 1.95 -0.24; H -1.10 0.17 1.89; C -0.87 1.42 -1.74; C -1.45 -1.95 -0.80; H 1.05 -2.34 0.01; C 0.91 2.04 1.71; H 2.36 -0.83 1.32; C 2.12 0.91 -1.71; H -2.69 0.61 -1.18; C -1.26 1.06 2.53; C 0.12 1.69 2.73; C 2.92 1.18 0.74; C -0.88 -3.10 -0.42; C -2.30 1.03 -2.10; C -1.81 2.74 0.63; C 0.56 -3.31 -0.10; C 3.28 -0.25 1.18; C -0.03 2.04 -2.89; C -2.35 1.92 1.88"}, "hops": [{"top_eV": 1.83, "neighbours_at_the_top_Å": "H 1.53, C 2.02, C 2.04, C 2.10", "next_site_eV": 1.15, "neighbours_there_Å": "H 1.46, C 1.99, C 2.03, C 2.08, C 2.08, C 2.33", "guest_moves_Å": 5.0, "film's_largest_move_Å": 1.6, "lesser_sites_passed": 3}, {"top_eV": 1.86, "neighbours_at_the_top_Å": "H 1.46, C 1.90, C 2.09, H 2.12, C 2.34, C 2.46", "next_site_eV": 1.28, "neighbours_there_Å": "H 1.46, H 1.71, C 1.93, C 1.99, C 2.51", "guest_moves_Å": 1.7, "film's_largest_move_Å": 0.9}, {"top_eV": 1.63, "neighbours_at_the_top_Å": "H 1.77, C 1.90, C 1.92, C 2.02, H 2.03, C 2.31", "next_site_eV": 0.79, "neighbours_there_Å": "C 1.90, C 1.96, C 2.04, C 2.07, C 2.10, C 2.42", "guest_moves_Å": 1.8, "film's_largest_move_Å": 1.0, "lesser_sites_passed": 1}, {"top_eV": 1.75, "neighbours_at_the_top_Å": "H 1.51, H 1.85, C 1.90, C 2.01, C 2.57", "next_site_eV": 1.17, "neighbours_there_Å": "H 1.48, C 1.92, C 1.94, H 2.02, C 2.06", "guest_moves_Å": 3.7, "film's_largest_move_Å": 1.0, "lesser_sites_passed": 3}, {"top_eV": 2.35, "neighbours_at_the_top_Å": "H 1.45, H 1.76, H 1.83, C 1.92", "next_site_eV": 1.95, "neighbours_there_Å": "H 1.43, H 1.72, H 1.81, C 1.99, C 1.99, C 2.17", "guest_moves_Å": 1.6, "film's_largest_move_Å": 1.0}, {"top_eV": 2.61, "neighbours_at_the_top_Å": "H 1.49, H 1.69, H 1.82, C 1.93, C 2.09", "next_site_eV": 0.0, "neighbours_there_Å": "C 1.89, C 1.97, C 1.98, C 2.03", "guest_moves_Å": 3.6, "film's_largest_move_Å": 1.2, "lesser_sites_passed": 1}], "film's_bonds_changed_at_the_end": "none", "lasting_change_in_the_film_eV": 0.0}}, "cell 2": {"search": "170 pulls and 13 bands met 73 sites and 12 converged saddles, in 6,359 force calls, of which the last 3,947 gained little or nothing.", "barrier_eV": {"r²SCAN": 2.53, "r²SCAN+rVV10": 2.54, "PBEsol": 2.85, "HSE06": 2.47, "DD-PBE0": 2.5}, "r²SCAN": {"lowest_site": {"film's_bonds_changed": "none", "neighbours_Å": "C 1.91, H 1.93, C 1.99, C 2.00, C 2.03, H 2.14, C 2.53", "guest's_Bader_charge_e": 0.54, "cell's_moment_μB": 0, "highest_filled_level": {"over_the_film's_valence_edge_eV": 0.46, "share_on_the_guest": 0.68}, "lowest_empty_level": {"over_the_film's_valence_edge_eV": 1.94, "share_on_the_guest": 0.23}, "film's_strain_energy_eV": 0.76, "atoms_within_3.6_Å_of_the_guest_xyz": "C -1.78 -0.55 -0.41; H 0.41 -0.21 -1.87; C 0.68 1.80 -0.47; C -0.72 1.82 -0.39; C -1.01 -1.73 -0.33; H 2.12 -0.18 0.23; H 0.35 -1.81 1.57; H -2.05 -0.17 -1.39; C -0.54 -0.16 2.47; H -1.39 1.81 -1.24; H 1.17 1.82 -1.44; C -1.10 2.22 0.95; C 0.58 -1.21 -2.32; C -0.45 -2.14 -1.67; C -2.71 -0.32 0.73; C -2.07 0.26 2.09; C 1.21 2.65 0.67; C 0.40 0.73 2.89; C -0.23 -1.70 2.49; C 0.02 2.60 1.62; C 3.00 -0.13 0.90; C 2.03 -1.52 -1.90; C -1.53 -2.84 0.70; C -2.28 1.79 1.78; H -3.07 -1.30 0.97; H 2.17 -2.45 -1.35; C 2.81 0.86 1.99; H 3.13 -1.14 1.32"}, "highest_top": {"distance_from_the_lowest_site_Å": 11.4, "film's_bonds_changed_since_then": {"broken": {"C–H": 1}}, "neighbours_Å": "H 1.53, C 1.88, H 1.95, C 2.04, H 2.12", "guest's_Bader_charge_e": 0.49, "cell's_moment_μB": 0.0, "guest's_Hirshfeld_moment_μB": 0.64, "highest_filled_level": {"over_the_film's_valence_edge_eV": 0.5, "share_on_the_guest": 0.53}, "film's_strain_energy_eV": 3.25, "atoms_within_3.6_Å_of_the_guest_xyz": "H 0.94 0.67 -1.01; C -1.84 -0.27 0.31; H 0.23 -1.80 -0.72; C -1.22 -0.69 1.49; H 1.58 -1.19 0.77; C -2.12 -1.19 -0.66; H -1.74 1.83 -0.14; C -2.36 1.13 0.46; C 0.41 -2.70 -0.11; C 1.37 -2.23 1.03; C -1.50 0.28 2.48; C -0.92 -2.09 1.84; C -2.11 1.40 1.94; C -0.88 -3.06 0.64; C 0.51 -2.18 2.38; H 3.14 -0.36 1.19; H -0.89 2.73 -1.81; C -2.83 -0.64 -1.81; C 0.90 -0.98 3.18; C -2.18 -2.71 -0.17"}, "hops": [{"top_eV": 2.37, "neighbours_at_the_top_Å": "H 1.80, H 1.86, H 1.92, C 2.02, C 2.09, C 2.19, C 2.32", "next_site_eV": 1.35, "neighbours_there_Å": "C 1.89, C 1.93, C 2.10", "guest_moves_Å": 5.3, "film's_largest_move_Å": 0.5, "lesser_sites_passed": 2}, {"top_eV": 1.67, "neighbours_at_the_top_Å": "C 1.83, C 2.04, C 2.45", "next_site_eV": 1.21, "neighbours_there_Å": "H 1.91, C 1.94, C 1.97, C 2.01", "guest_moves_Å": 1.5, "film's_largest_move_Å": 0.3}, {"top_eV": 2.28, "neighbours_at_the_top_Å": "H 1.47, H 1.74, C 1.83", "next_site_eV": 1.93, "neighbours_there_Å": "H 1.49, H 1.85, C 1.90, H 1.93, C 1.95", "guest_moves_Å": 3.4, "film's_largest_move_Å": 1.4, "lesser_sites_passed": 3}, {"top_eV": 2.21, "neighbours_at_the_top_Å": "H 1.54, C 1.89, H 1.96, C 2.06", "next_site_eV": 1.87, "neighbours_there_Å": "H 1.50, C 1.91, H 1.94, H 1.99, C 2.01", "guest_moves_Å": 0.7, "film's_largest_move_Å": 3.1}, {"top_eV": 2.25, "neighbours_at_the_top_Å": "H 1.50, C 1.88, H 1.97, C 2.06", "next_site_eV": 1.34, "neighbours_there_Å": "H 1.52, C 1.93, C 2.08, C 2.10, C 2.27", "guest_moves_Å": 2.3, "film's_largest_move_Å": 0.8}, {"top_eV": 2.53, "neighbours_at_the_top_Å": "H 1.53, C 1.88, H 1.95, C 2.04, H 2.12", "next_site_eV": 1.33, "neighbours_there_Å": "H 1.54, C 1.93, C 1.94, C 2.00", "guest_moves_Å": 4.4, "film's_largest_move_Å": 4.8}], "film's_bonds_changed_at_the_end": {"broken": {"C–H": 1}}, "lasting_change_in_the_film_eV": 3.1}}}, "doubts": ["Some of these results are doubtful; see the notes after them."], "notes_on_the_results": {"doubts": ["At the highest top in cell 2, in HSE06 and DD-PBE0, much of the spin lies in the film, away from the guest.", "At the highest top in cell 2, the state in r²SCAN, r²SCAN+rVV10, HSE06 and DD-PBE0 has opposite spins on different atoms, but the structure was found without spin.", "In cell 2 the guest leaves the film damaged, so a lower way probably exists, which may be a collective one."]}, "run_times": ["further relaxations at one charge, in r²SCAN at the searches' cutoff, in our DFT code, 2 runs (151 atoms): 73 to 86 s each on one H100.", "a stretch of the search for hops, in r²SCAN at the searches' cutoff, in our DFT code, 3 runs (151 atoms): 336 to 622 s each on one H100.", "searches for saddles and their ends with a learned potential, and not DFT, 2 runs (151 atoms): 186 to 408 s each on one shared H100.", "saddles from proposed paths, in r²SCAN at the searches' cutoff, in our DFT code (151 atoms): 125 s on one H100.", "bands that could complete a lower chain, in r²SCAN at the searches' cutoff, in our DFT code, 2 runs (151 atoms): 47 to 78 s each on one H100.", "single points in r²SCAN, with the search for lower states, in our DFT code, 7 runs (150 to 151 atoms): 121 to 957 s each on 8 vCPUs (AMD EPYC 9755).", "single points in r²SCAN, then r²SCAN+rVV10, then PBEsol, with the search for lower states, in our DFT code, 5 runs (151 atoms): 142 to 361 s each on 8 vCPUs (AMD EPYC 9755).", "single points in HSE06, then DD-PBE0, with the search for lower states, in our DFT code, 5 runs (151 atoms): 30 to 42 s each on one H100.", "relaxations of the film with the guest taken out, in r²SCAN at the searches' cutoff, in our DFT code, 2 runs (150 atoms): 125 to 298 s each on 4 vCPUs (AMD EPYC 9755)."]}